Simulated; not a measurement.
{"formula": "Tm3Au3Sb4", "space_group": "I-43d", "property": "lattice thermal conductivity", "of": {"temperature_K": 300}, "method": {"name": "the phonons' Boltzmann equation with three-phonon, four-phonon and isotope scattering, and wave-like tunnelling between branches, on forces from r²SCAN", "program": "Our DFT code, phono3py 4.13 and FourPhonon 1.3, with our own scripts for the force constants", "known_error": "In our test of r²SCAN near 300 K on 44 crystals that are bonded in three dimensions, it lay typically 13% above single crystals' measured values and 50% above polycrystals', and one in ten was off by a factor of 2."}, "notes": ["The crystal is taken as perfectly ordered, and any mixing of its elements on one kind of site, as in a solid solution, would usually lower the conductivity, and greatly if their masses differ widely.", "The conductivity is a mean over directions, for the perfect lattice as it is at 0 K, whether or not that survives to this temperature.", "The force constants were fitted to the forces in 50 randomly displaced supercells, with Born charges found by perturbation theory in our DFT code with r²SCAN.", "The strongest bonds set the cubic forces' share, which says little of a loosely held atom.", "The carriers' medians are weighted by the heat that each mode carries, and that of the free path needn't be the product of the other two. These medians follow whichever modes still carry the heat, so more scattering can raise them.", "Branches are counted from the lowest at each wavevector.", "The phonons' mesh has 343 wavevectors, and a listed mode's share of the heat is that of all its equivalent wavevectors together. The modes nearest Γ also stand for the longer waves that the mesh misses, so their shares, and those of the lowest frequencies, depend on the mesh.", "Tunnelling between branches is in the conductivity, and is left out of the shares of the heat and of the medians.", "The 4f levels of Tm, which scatter phonons and hold heat in a real crystal, are left out.", "Wavevectors q are in the reciprocal axes of the conventional cell.", "Our tests of these vibrations against measurement had no crystal with a partly filled 4f shell in the core.", "The values leave out spin–orbit coupling.", "The remaining notes are on the crystal's structure and ground state.", "Tm is calculated as trivalent, with its 4f electrons held in the core, so their moment and levels are left out. Its PAW file is pslibrary's, regenerated with an added f projector that was set by agreement with VASP.", "Tm's empty 4f level may really lie below the conduction band, and narrow the gap.", "The ground state's values with spin–orbit coupling are our DFT code's without it, plus the changes that VASP finds in r²SCAN, since our DFT code can't add it with our PAW files that hold 4f electrons in the core."], "caution": "The crystal's structure or ground state is in some doubt; see the notes after the results.", "structure": {"cell": {"a": 9.811}, "sites": [["Tm", "12a", 0.375, 0, 0.25], ["Au", "12b", 0.875, 0, 0.25], ["Sb", "16c", 0.0885, 0.0885, 0.0885]], "relaxed_in": "r²SCAN", "starting_structure": "a calculated one from the Materials Project"}, "values": {"conductivity_W_per_m_K": 1.2, "isotopically_pure_conductivity_W_per_m_K": 1.2, "conductivity_in_100_nm_grains_W_per_m_K": 0.78, "frequency_below_which_heat_is_carried_in_100_nm_grains_cm-1": {"50%": 31, "90%": 89}, "percent_of_heat_by_the_lowest_three_branches_in_100_nm_grains": 72, "lattice_thermal_diffusivity_mm2_per_s": 0.68, "isochoric_heat_capacity_MJ_per_m3_K": 1.72, "heat_carriers": {"median_free_path_nm": 41, "median_speed_km_per_s": 1.7, "median_lifetime_ps": 22, "percent_of_heat_capacity_that_carries_half_the_heat": 0.27}, "frequency_below_which_heat_is_carried_cm-1": {"50%": 25, "90%": 69}, "percent_of_heat_by_frequency_cm-1": {"0 to 20": 32, "20 to 40": 44, "40 to 60": 11, "60 to 80": 6, "80 to 100": 3, "100 to 120": 2, "over 120": 3}, "percent_of_heat_by_branch": {"1": 31, "2": 26, "3": 25, "4": 1, "5": 1, "6": 1, "7 to 60": 16}, "modes_that_carry_the_most_heat": [{"branch": 1, "at": "q = (1/7, 1/7, 0)", "equivalent_wavevectors": 12, "frequency_cm-1": 13, "speed_km_per_s": 1.8, "lifetime_ps": 100, "percent_of_heat": 17.7}, {"branch": 3, "at": "q = (1/7, 1/7, 0)", "equivalent_wavevectors": 12, "frequency_cm-1": 25, "speed_km_per_s": 3.4, "lifetime_ps": 24, "percent_of_heat": 14.1}, {"branch": 2, "at": "q = (1/7, 1/7, 0)", "equivalent_wavevectors": 12, "frequency_cm-1": 14, "speed_km_per_s": 1.9, "lifetime_ps": 56, "percent_of_heat": 11.0}, {"branch": 3, "at": "q = (2/7, 1/7, 1/7)", "equivalent_wavevectors": 24, "frequency_cm-1": 40, "speed_km_per_s": 2.5, "lifetime_ps": 11, "percent_of_heat": 5.5}, {"branch": 2, "at": "q = (2/7, 1/7, 1/7)", "equivalent_wavevectors": 24, "frequency_cm-1": 22, "speed_km_per_s": 1.6, "lifetime_ps": 24, "percent_of_heat": 5.2}, {"branch": 3, "at": "q = (2/7, 0, 0)", "equivalent_wavevectors": 6, "frequency_cm-1": 34, "speed_km_per_s": 3.2, "lifetime_ps": 22, "percent_of_heat": 4.8}, {"branch": 1, "at": "q = (2/7, 1/7, 1/7)", "equivalent_wavevectors": 24, "frequency_cm-1": 22, "speed_km_per_s": 1.6, "lifetime_ps": 20, "percent_of_heat": 3.9}, {"branch": 2, "at": "q = (3/7, 2/7, 1/7)", "equivalent_wavevectors": 48, "frequency_cm-1": 32, "speed_km_per_s": 1.3, "lifetime_ps": 11, "percent_of_heat": 2.3}], "heat_capacity_weighted_anharmonic_linewidth_percent_of_frequency": 1.7, "cubic_forces_at_classical_thermal_displacements_percent_of_harmonic": 20, "four_phonon_percent_of_heat_carrying_phonons_scattering": 5, "tunnelling_percent_of_conductivity": 10}, "ground_state": {"method": "r²SCAN", "program": "our DFT code", "energy_above_hull_meV_per_atom": 0, "magnetic_order_without_4f_moments": "none"}, "notes_on_the_results": {"notes": ["The conductivity would be 5% higher without four-phonon scattering, and unchanged in the relaxation-time approximation.", "Our own correction for the longest sound waves, which phono3py's mesh samples poorly, gives 19% of the conductivity.", "The grains' walls are taken to scatter every phonon. The conductivity in grains includes 0.12 W/(m K) of tunnelling, which was calculated again with the walls' scattering added to the modes' widths.", "Tunnelling isn't calculated again for the mean values without four-phonon scattering and with one isotope of each element, but is held at 0.12 W/(m K).", "By the fitted force constants, the lowest optical mode at Γ is 49 cm⁻¹, with 53% of its kinetic energy on Au, 35% on Tm and 11% on Sb; and the lowest mode of the waves that double the cell, at N, is 37 cm⁻¹, moving the atoms mostly across the wavevector, with 46% of its kinetic energy on Au, 35% on Tm and 19% on Sb. Under 40 cm⁻¹ the fit can be off by tens of cm⁻¹, and can hide a weak instability. A mode can be low because its atoms are heavy, so these shares needn't show which atom is held most loosely.", "A separate calculation of its harmonic spectrum, by frozen waves, found no imaginary mode at its own wavevectors.", "The remaining notes are on the crystal's structure and ground state.", "Without spin–orbit coupling, a narrow gap in r²SCAN of a compound of Sb, Te, Hg or Tl can be too wide as well as too narrow."]}, "run_times": {"this_property": ["Drawing of randomly displaced supercells: 1 s on 4 vCPUs (AMD EPYC).", "Our DFT code, r²SCAN single point, 54 runs: from 16 s (60 atoms, 4 k-points) to 1.7 min (100 atoms, 9 k-points) on 16 vCPUs, summing to 33 min.", "Our DFT code, r²SCAN DFPT permittivity and Born charges with their ground state (20 atoms, 4×4×4 k-mesh, 8×8×8 k-mesh for the field's response in a reduced basis): 6.8 min on 16 vCPUs (AMD EPYC).", "phono3py and FourPhonon, phonon Boltzmann transport with three-phonon scattering and randomly sampled four-phonon processes, after a fit of force constants to given forces (20 atoms, 343 three-phonon q-points): 99 s on 16 vCPUs (AMD EPYC).", "Together these used 11 vCPU-hours."]}}